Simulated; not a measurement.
{"material": "A free film of polar orthorhombic (Pca2₁) HfO2 with (011) faces, 8 layers of cations thick, at its crystal's own lattice, with 1 × (3 O replaced by 2 N) on each face of the cell", "series": ["A free film of polar orthorhombic (Pca2₁) HfO2 with (011) faces, 8 layers of cations thick, at its crystal's own lattice, with both faces ended alike. What changes is the ending.", "A free film of HfO2 with faces that come from the fluorite cube's {110}, 8 layers of cations thick, at its crystal's own lattice, with 1 × (3 O replaced by 2 N) on each face of the cell. What changes is the phase and its face.", "A free film of a compound in the phase polar orthorhombic (Pca2₁) with (011) faces, 8 layers of cations thick, at its crystal's own lattice, with 1 × (3 O replaced by 2 N) on each face of the cell. What changes is the compound."], "method": "Plane-wave PAW DFT in VASP 6.6.1, with static nuclei and a 600 eV cutoff, on a neutral periodic film of Hf16O26N4 with 14 Å of vacuum and a dipole correction. It was cut from the crystal's r²SCAN+rVV10 structure (indexed on a cell of 5.225, 5.015 and 5.038 Å at 90.0°, 90.0° and 90.0°), with a face of 5.225 × 7.108 Å at 90.0°. Energies are on a 2×1 k-mesh that is shifted off Γ. Levels are on a 2×2 one with Γ, which can miss a band's edge, and so are HSE06's energies, as differences from r²SCAN+rVV10's. One-shot HSE06 is HSE06's energy and levels on r²SCAN+rVV10's orbitals, without self-consistency. There is no vibrational energy, substrate or electrode. The learned potential PET-MAD, with an electrostatic term of ours, relaxed 1254 arrangements of a face on 1 cut of the crystal, with the inside held, and then 49 whole films. It also relaxed 3 starts made from the forms that like films take at another thickness or strain, in a smaller cell or in a like compound. This film comes from such a start. With steps from PET-MAD, r²SCAN+rVV10 relaxed 5 structures, and this is the lowest that keeps the phase. The others ended +0.34, +0.40, +0.40 and +1.02 eV from it. No larger cell was searched, and no other phase unless this film or a like one fell into it. Every atom was free, with no symmetry. The other functionals' values are single points on that structure and on its crystal's. By our own marks, a film keeps its phase if at most a twentieth of its middle layers' bonds break, as few are new, and as vectors they lie within 0.35 Å of the crystal's on average. A bond that moves by over 1.2 Å counts as broken.", "known_errors": ["We have no measured energy for this sort of ending.", "The crystals' ionisation energies in HSE06, one-shot or self-consistent, against 9 from photoemission on oxides and GaN: 7% off on average (our mark is 10%), and 3 are too large in size; the changes between them are 71% off (mark 50%), and 24 of 27 go the right way. This missed our marks.", "A search with twice the effort, from another seed, found a lower form, by over 0.02 J/m², in 3 of 34 films with an ending or moved ions that keep their phase. The largest gain was 0.09 J/m², or 8% of their mean surface energy.", "The records give the forms so found, but a film with no such start may have missed as much.", "In PBEsol, Quantum ESPRESSO's energies for each area differ from VASP's by 1.1% on average, in 82 of our bare films.", "On average over the 348 of our bare HfO2 films that had both, one-shot HSE06 differs from self-consistent HSE06 by 0.3% in the energy for each area, +0.05 eV (+0.6%) in the ionisation energy and +0.13 eV (+2.5%) in the gap.", "Another code, our DFT code, with its own PAW files, puts the polar, antipolar and tetragonal crystals' r²SCAN+rVV10 energies over the monoclinic's within 2.1 meV per cation of VASP's, and within 3.5%."], "doubts": ["Some of these results are doubtful; see the notes after them."], "thickness_at_the_crystal's_density_nm": 1.42, "r²SCAN+rVV10_phase": "Of the 81 bonds that its middle has as cut, it has broken 2, and it has made 3 new. As vectors they lie 0.33 Å from the crystal's. The coordination there is 6.7. So it keeps its phase.", "energies": {"about": "The film's energy over that of its crystal and the gases, for the area of its two faces, so it's their mean. The cell takes up 4 NH3 and gives off 6 H2O, as free molecules at 0 K.", "excess_energy_J_per_m2": {"r²SCAN+rVV10": 3.987, "r²SCAN": 3.669, "PBEsol": 3.334, "LDA": 3.772, "one-shot HSE06": 3.29, "HSE06": 3.281, "spread_as_percent_of_the_main_value": 18}, "the_compound's_usual_phase": "monoclinic (P2₁/c)", "the_film's_energy_over_that_phase's_crystal_and_the_gases_meV_per_cation": {"r²SCAN+rVV10": 1200.1, "r²SCAN": 1124.8, "PBEsol": 1026.2, "LDA": 1141.6, "one-shot HSE06": 1025.2, "HSE06": 1023.2}, "its_own_crystal's_part_of_that_meV_per_cation": {"r²SCAN+rVV10": 44.8, "r²SCAN": 61.7, "PBEsol": 60.0, "LDA": 48.6, "one-shot HSE06": 71.9, "HSE06": 72.4}, "coverage": "2.69 × (3 O replaced by 2 N) per nm²", "energy_of_the_change_from_the_bare_film_eV": {"for": "each (3 O replaced by 2 N)", "r²SCAN+rVV10": 4.245, "r²SCAN": 4.129, "PBEsol": 3.666, "LDA": 4.155, "one-shot HSE06": 3.615, "HSE06": 3.612, "methods_agree_on_the_sign": "yes"}}, "r²SCAN+rVV10_stress": {"about": "The film's stress beyond its crystal's, as the mean of its two faces. It's positive where a face would shrink, and x is along the cell's first axis.", "excess_stress_N_per_m": {"xx": -0.36, "yy": 3.88, "xy": -0.28}}, "r²SCAN+rVV10_polarisation": {"the_crystal's_bound_charge_by_formal_charges": "0.91 e on each face of the cell (39 μC/cm²), positive on the bottom", "cations'_mean_shift_against_the_anions_along_x_y_and_the_normal_A": {"in_the_crystal": [0.0, 0.204, -0.203], "in_the_film's_middle": [0.055, 0.218, -0.038]}, "about_that_shift": "The film's is the crystal's, plus the mean change in each middle cation's offset from the centre of the 8 anions that are its nearest in the unstrained crystal.", "that_shift_in_the_middle_along_the_crystal's_as_percent_of_it": 63}, "levels_eV": {"the_top's_vacuum_over_the_bottom's": {"r²SCAN+rVV10": 0.7, "r²SCAN": 0.7, "PBEsol": 0.62, "LDA": 0.61, "HSE06": 0.75}, "about_the_edges": "Against the vacuum beside each face. The film's own edges are its last filled and first empty levels, wherever in the film they lie. The crystal's edges are those of the bulk, placed by the mean potential at the middle layers' cations, so they leave out surface states and confinement.", "the_film's_own_edges": {"r²SCAN+rVV10": {"top": {"ionisation_energy": 5.51, "electron_affinity": 2.88}, "bottom": {"ionisation_energy": 4.82, "electron_affinity": 2.18}, "gap": 2.63}, "one-shot HSE06": {"top": {"ionisation_energy": 6.02, "electron_affinity": 2.45}, "bottom": {"ionisation_energy": 5.32, "electron_affinity": 1.76}, "gap": 3.56}, "HSE06": {"top": {"ionisation_energy": 5.99, "electron_affinity": 2.53}, "bottom": {"ionisation_energy": 5.24, "electron_affinity": 1.78}, "gap": 3.46}}, "the_crystal's_edges": {"r²SCAN+rVV10": {"top": {"ionisation_energy": 7.19, "electron_affinity": 2.18}, "bottom": {"ionisation_energy": 6.49, "electron_affinity": 1.49}, "gap": 5.01}, "one-shot HSE06": {"top": {"ionisation_energy": 7.95, "electron_affinity": 1.67}, "bottom": {"ionisation_energy": 7.25, "electron_affinity": 0.98}, "gap": 6.27}, "HSE06": {"top": {"ionisation_energy": 7.92, "electron_affinity": 1.74}, "bottom": {"ionisation_energy": 7.17, "electron_affinity": 0.99}, "gap": 6.18}}, "change_in_the_crystal's_ionisation_energy_from_the_bare_film_as_the_faces'_mean": {"r²SCAN+rVV10": 0.49, "one-shot HSE06": 0.49, "HSE06": 0.5, "methods_agree_on_the_sign": "yes"}, "a_triplet's_energy_over_this_state_in_r²SCAN+rVV10": "about 4.0. "}, "r²SCAN+rVV10_structure": {"about": "Coordinations are Hoppe's effective ones, with their weighted bond lengths. An anion's charge is Bader's, with its hydrogens'. A face's anions are those down to 1.2 Å under its outer layer of cations.", "space_group_within_0.05_A": "P1", "its_cut_leaves_two_like_faces": false, "the_crystal": {"coordination": 6.8, "bond_A": 2.131, "bader_charge_e": 2.66, "anions": ["4 O on 3 cations at 2.10 Å, -1.32 e", "4 O on 4 cations at 2.17 Å, -1.34 e"]}, "layers_of_cations_from_the_top": {"coordination": [4.8, 6.3, 6.6, 6.5, 6.8, 6.8, 6.2, 4.7], "bond_A": [2.053, 2.145, 2.147, 2.119, 2.132, 2.149, 2.146, 2.051], "bader_charge_e": [2.51, 2.56, 2.61, 2.65, 2.66, 2.62, 2.56, 2.5]}, "spacings_between_them_A": [1.626, 1.733, 1.82, 1.828, 1.694, 1.792, 1.615], "their_changes_from_the_crystal's_percent": [-8.5, -2.5, 2.4, 2.9, -4.7, 0.8, -9.1], "each_face's_anions_and_any_foreign_ones_inside": {"top": ["1 O on 2 cations at 2.03 Å, -1.33 e", "3 O on 3 cations at 2.12 Å, -1.32 e"], "bottom": ["1 O on 2 cations at 2.02 Å, -1.32 e", "3 O on 3 cations at 2.11 Å, -1.32 e"], "inside": ["4 N on 4 cations at 2.13 Å, -1.69 e"]}, "cell_A": [[5.225, 0.0, 0.0], [0.0, 7.108, 0.0], [0.0, 0.0, 27.7]], "fractional_positions": {"O": "0.5197 0.9699 0.7478; 0.2608 0.4822 0.7313; 0.7332 0.4470 0.7221; 0.1300 0.1930 0.6844; 0.6422 0.1497 0.6589; 0.3591 0.4601 0.6186; 0.8725 0.4024 0.5988; 0.2697 0.0102 0.5969; 0.7615 0.9644 0.5846; 0.1407 0.7254 0.5513; 0.6197 0.6343 0.5336; 0.2442 0.2599 0.5326; 0.7453 0.2214 0.5215; 0.8547 0.8829 0.4750; 0.3198 0.9831 0.4737; 0.2454 0.5145 0.4689; 0.7496 0.4772 0.4538; 0.1979 0.2475 0.4109; 0.6754 0.1404 0.4104; 0.2685 0.7469 0.4028; 0.7614 0.7536 0.3895; 0.8064 0.4022 0.3423; 0.6485 0.0362 0.3085; 0.7635 0.7081 0.2823; 0.2329 0.7453 0.2666; 0.0411 0.2373 0.2522", "Hf": "0.4690 0.2276 0.7192; 0.5028 0.7068 0.7181; 0.0162 0.4967 0.6703; 0.9761 0.9690 0.6496; 0.4724 0.7380 0.6036; 0.5407 0.2389 0.5912; 0.0389 0.9994 0.5336; 0.9648 0.4924 0.5298; 0.4704 0.2652 0.4697; 0.5323 0.7309 0.4616; 0.0198 0.9810 0.4102; 0.0274 0.5151 0.3989; 0.4765 0.2286 0.3510; 0.4647 0.7651 0.3287; 0.0209 0.4903 0.2838; 0.9902 0.9745 0.2792", "N": "0.2306 0.7572 0.6671; 0.7411 0.7276 0.6598; 0.1913 0.0019 0.3398; 0.2940 0.4884 0.3364"}}, "notes_on_the_results": {"doubts": ["By formal charges, the crystal's polarisation and any moved ions leave over 11 μC/cm² on each face. So its energy and stress include those of the field and the changed polarisation throughout it, and aren't its faces' own.", "The bare film that its change counts from is only metastable, 0.36 J/m² over one that has left the phase, in r²SCAN+rVV10."]}, "run_times": ["a crystal's r²SCAN+rVV10 relaxation in VASP, with steps from PET-MAD, 6 runs (12 atoms): 264 to 519 s each on 8 vCPUs (AMD EPYC).", "a search of the faces with the learned potential PET-MAD, 5 runs (46 to 48 atoms): 299 to 492 s each on 16 vCPUs (AMD EPYC, Intel Xeon).", "a film's r²SCAN+rVV10 relaxation in VASP, with steps from PET-MAD, 12 runs (46 to 48 atoms): 396 to 2,194 s each on 16 vCPUs (AMD EPYC, Intel Xeon).", "relaxations with the learned potential PET-MAD, 3 runs (46 to 48 atoms): 36 to 75 s each on 8 vCPUs (AMD EPYC, Intel Xeon).", "a film's single points in VASP, in r²SCAN+rVV10, r²SCAN, PBEsol and the LDA, with Bader's charges by critic2, 2 runs (46 to 48 atoms): 600 to 767 s each on 16 vCPUs (AMD EPYC, Intel Xeon).", "a film's r²SCAN+rVV10 single point in VASP, as a triplet (46 atoms): 781 s on 16 vCPUs (AMD EPYC).", "a film's one-shot HSE06 single point in VASP, after one in r²SCAN+rVV10, 2 runs (46 to 48 atoms): 608 to 665 s each on 16 vCPUs (Intel Xeon).", "a film's HSE06 single point in VASP, after one in r²SCAN+rVV10, 2 runs (46 to 48 atoms): 3,342 to 4,595 s each on 32 vCPUs (AMD EPYC).", "a crystal's single points in VASP, in r²SCAN+rVV10, r²SCAN, PBEsol and the LDA, with Bader's charges by critic2, 2 runs (12 atoms): 138 to 257 s each on 8 vCPUs (AMD EPYC, Intel Xeon).", "a crystal's one-shot HSE06 single point in VASP, after one in r²SCAN+rVV10, 3 runs (12 atoms): 124 to 135 s each on 8 vCPUs (AMD EPYC, Intel Xeon).", "a crystal's HSE06 single point in VASP, after one in r²SCAN+rVV10, 3 runs (12 atoms): 583 to 711 s each on 32 vCPUs (AMD EPYC).", "a crystal's r²SCAN+rVV10 relaxation in VASP, with steps from PET-MAD, 3 runs (12 to 24 atoms): 415 to 482 s each on 16 vCPUs (AMD EPYC).", "a crystal's single points in VASP, in r²SCAN+rVV10, r²SCAN, PBEsol and the LDA, with Bader's charges by critic2 (12 atoms): 176 s on 16 vCPUs (AMD EPYC).", "a molecule's r²SCAN+rVV10 relaxation in VASP, and its single points in the other functionals, 2 runs (3 to 4 atoms): 344 to 457 s each on 16 vCPUs (AMD EPYC, Intel Xeon)."]}